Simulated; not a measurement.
{"formula": "Ca2MnBr6", "space_group": "C2/m", "property": "relaxed structure and formation energy", "method": {"name": "r²SCAN+U+rVV10 (U = 1.7 eV on Mn)", "program": "dft", "known_error": "On oxides and halides with a U in our tests, it missed measured formation enthalpies by 0.03 eV per atom and volumes by 2% on average. Its competing phases and elements may have used any of our builds. Put on one zero, their energies agreed within 0.13 meV per atom in nine of ten, but about one magnetic run in fifty ended in another state."}, "notes": ["A learned potential took the relaxation's first steps, and DFT finished it. No distortion of lower symmetry was looked for, except any that an order of spins or orbitals brings, so the crystal may be unstable against one.", "The hull is built from a list of measured and predicted phases of these elements, in the same method. Most of those were relaxed by a learned potential and then loosely by DFT, which in a few left the potential's cell as it was.", "The energies of the metals with a U, and of O₂, F₂ and Cl₂, each have a shift that is fitted to measured formation enthalpies.", "A label such as Br1 counts that element's sites, in the structure's order.", "The formation energy is relative to fcc Ca, Mn's fitted energy and solid Br₂.", "Its gap is called direct or indirect in the zone of the magnetic cell, which is twice as large as the crystal's primitive cell and folds its bands.", "In our tests on five chlorides and bromides, the gap in r²SCAN with a U was up to 1.5 eV too narrow.", "r²SCAN+U+rVV10 can choose the wrong magnetic order, or give one to a crystal that really has none."], "caution": "Some of these results are doubtful; see the notes after them.", "values": {"formation_energy_eV_per_atom": -1.939, "energy_above_hull_meV_per_atom": 13, "band_gap_eV": 4.04, "gap_is_direct": true, "least_direct_gap_eV": 4.04, "density_g_per_cm3": 3.72, "volume_Å3_per_atom": 30.44, "magnetic_order": "antiferromagnetic", "kind_of_order_is_decided_in_this_method": false, "net_moment_μB_per_formula_unit": 0.0, "dimensions_of_bonding": 2, "is_polar": false, "nearest_neighbours_Å": {"Mn–Br": 2.7, "Ca–Br": 2.87}, "neighbours": {"Ca": "6 Br (4 at 2.87, 1 at 2.88 and 1 at 2.90 Å) [CaBr₆ octahedron, angles 84 to 96°]", "Mn": "6 Br (2 at 2.70 and 4 at 2.75 Å) [MnBr₆ octahedron, angles 84 to 96°]", "Br1": "1 Mn at 2.70 Å and 2 Ca at 2.87 Å", "Br2": "3 Ca (2 at 2.87 and 1 at 2.90 Å)", "Br3": "2 Mn at 2.75 Å and 1 Ca at 2.88 Å"}, "lowest_mixture_of_other_formulas": [{"formula": "CaBr2", "space_group": "R-3m", "share_of_atoms": 0.667, "formation_energy_eV_per_atom": -2.298, "structure_is_from": "Alexandria"}, {"formula": "MnBr2", "space_group": "P-3m1", "share_of_atoms": 0.333, "formation_energy_eV_per_atom": -1.26}], "energy_above_that_mixture_meV_per_atom": 13}, "structure": {"cell": {"a": 14.432, "b": 4.088, "c": 9.502, "beta": 102.2}, "sites": [["Ca", "4i", 0.3341, 0, 0.6739], ["Mn", "2a", 0, 0, 0], ["Br", "4i", 0.0228, 0, 0.2891], ["Br", "4i", 0.3085, 0, 0.3633], ["Br", "4i", 0.3705, 0, 0.9834]], "relaxed_in": "r²SCAN+U+rVV10 (U = 1.7 eV on Mn)", "before_relaxation": {"source": "a calculated one from the Alexandria database", "space_group": "C2/m", "cell": {"a": 15.262, "b": 4.147, "c": 10.565, "beta": 109.43}, "sites": [["Ca", "4i", 0.3337, 0, 0.6754], ["Mn", "2a", 0, 0, 0], ["Br", "4i", 0.0248, 0, 0.2642], ["Br", "4i", 0.3075, 0, 0.3867], ["Br", "4i", 0.3739, 0, 0.9638]]}}, "notes_on_the_results": {"notes": ["Through its 6 Br, Ca shares edges with 4 Ca and 2 Mn. Through its 6 Br, Mn shares edges with 4 Ca and 2 Mn.", "The strongest bonds, judged by their lengths, form layers, and the shortest contact between those is Br–Br at 3.89 Å.", "The CaBr₂ in the mixture lies 7 meV per atom below a measured form, which is in space group Pnnm (COD 4031227).", "Another structure of this formula, one built by analogy with a form of Ca₂MnI₆, in space group P-31m, lies 2 meV per atom below the crystal, which counts as a tie, and has nearly the same volume.", "The magnetic order is undecided, since the lowest states are too close to rank with confidence.", "The gap depends on the order: in r²SCAN+U+rVV10 and on the same k-points, another state, with a net moment of 5.0 μB per formula unit, has a gap that is 0.09 eV narrower.", "Occupations of the d shells' natural orbitals, out of 1 for each spin, with U = 1.7 eV on Mn: Mn, majority 1.00 × 5 and minority 0.10, 0.09, 0.02 × 3."]}, "run_times": {"relaxation_and_ground_state": ["The learned potential PET-OMat, first guess at the structure, which DFT may not use (9 atoms): 10 s on 4 vCPUs (Intel Xeon).", "r²SCAN+U+rVV10 single point, 9 runs (spin-polarised): from 9 s (9 atoms, 30 k-points, light settings) to 28 s (18 atoms, 12 k-points, light settings) on 4 vCPUs (Intel Xeon), summing to 2.8 min.", "r²SCAN+U+rVV10 single point, 6 runs (spin-polarised, light settings): from 8 s (18 atoms, 12 k-points) to 20 s (18 atoms, 40 k-points) on 16 vCPUs (Intel Xeon), summing to 76 s.", "r²SCAN+U+rVV10 relaxation, 5 runs (spin-polarised): from 7 s (9 atoms, 36 k-points, 2 steps) to 26 s (18 atoms, 81 k-points, 2 steps) on 16 vCPUs (Intel Xeon), summing to 77 s.", "r²SCAN+U+rVV10 single point with band energies, 2 runs (18 atoms, 81 k-points, spin-polarised): 30 s (bands at 20 k-points) and 52 s (bands at 65 k-points) on 16 vCPUs (Intel Xeon).", "Together these used 74 vCPU-minutes."]}}